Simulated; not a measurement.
{"film": "organosilicate glass (SiCOH) with one methyl group to three Si", "gas": "Xe", "method": "Plane-wave PAW DFT in VASP 6.6.1, at Γ, in fixed periodic cells with one neutral molecule or atom of the gas. The learned potential PET-MAD-S 1.6, with D3, proposed the sites and paths, and chose the optimiser's steps. Any structure here was then relaxed on r²SCAN+rVV10's own forces, with a cutoff of 400 eV and VASP's standard PAW datasets for most non-metals. Those settings also gave the vibrations, and leave multiple bonds such as N₂'s about 1% too long. Energies are single points at those structures, with more accurate datasets and a cutoff of 600 eV, in r²SCAN+rVV10, rev-vdW-DF2, PBE0-D3(BJ) and r²SCAN. The last lacks long-range dispersion, and any of them may prefer another site or path than the first's. Spin is assumed to be absent. Energies have no zero-point or thermal term, unless they say so.", "cells": "The film is modelled by 5 periodic cells, with no surface, which were chosen from 12 for a low energy and a wide gap. Each was built from chosen groups, with no dangling bond, by Wooten, Winer and Weaire's bond switching on our own rough springs, at a chosen 1.72 g/cm³, so its chemistry is assumed, and a deposited film has more defects. The learned potential PET-MAD-S 1.6 then relaxed each, with or without a brief anneal, and kept whichever of 60 or more local disturbances lowered it, and r²SCAN+rVV10 relaxed it to zero stress. This case tried 5 of them, with their atoms relaxed again in VASP.", "check_against_measurements": "This case has no verdict of its own. r²SCAN+rVV10's medians, with zero-point energy, were compared with measurements by marks that were set beforehand. Plain, melt-quenched amorphous SiO₂ passes, against silica glass. For He, Ne, H₂, O₂, Ar and N₂ the barriers to diffusion are off by 0.11 eV (14%) on average, and the permeabilities, at 200 to 1,000 °C, by a factor of 5. With Kr too, the permeabilities' activation energies are off by 0.16 eV (19%). Ar's barriers are too high, and O₂'s and N₂'s too low. SiO₂ of ordinary density that was built by bond switching is too open: its permeabilities are about 30 times too high, and their activation energies just miss their mark of 25%. A looser set of four barriers to diffusion, whose real films may differ from these cells, is off by 44%, and misses its mark of 35%. He's in amorphous ZrSiO₄ is within 1%, and water's is too low by under 10% in SiO₂ and by about a quarter in porous SiCOH, but H₂'s in hydrogenated carbon is six times too high. Against membranes that probably have pores or defects, with no mark, the activation energies of He and H₂ in SiC:H are six to eight times too high, and in the most methylated SiCOH, He's is about 20% too high and CO₂'s a third of the measured one. So a deposited film may pass a gas far more easily than these cells do.", "known_errors": "These are of the barrier to permeation in r²SCAN+rVV10, with percentages of the values' mean size. A case's cells scatter by 0.42 eV (37%) on average, as a standard deviation, so a median of five is itself rough. In cells of 22 films, nearly all of light elements, eight k-points or single points in a second code (our DFT code) each moved it by under 0.01 eV (under 1%) on average. Relaxing at the final settings moved it by 0.02 eV (1%), mostly through one cell that fell by a fifth. In the learned potential, eight copies of the cell with one molecule lowered it by 0.04 eV (3%) on average, and by up to 0.12 eV, in the 20 that converged. A harder search from another seed gave the same value, to 0.03 eV, in 24 of 28 cells, a lower one in two, a higher one in one, and no path in one. ", "film_alone": {"atoms_in_a_cell": {"Si": 30, "C": 10, "O": 55, "H": 30}, "density_g_per_cm3": 1.81, "median_gap_at_Γ_eV": {"r²SCAN+rVV10": 6.2, "rev-vdW-DF2": 5.37, "PBE0-D3(BJ)": 8.0, "r²SCAN": 6.34}}, "definitions": "A cell's path is the lowest that was found on which the gas can go on without end, in any one direction, through the periodic film. A window is a narrow place between two voids, and a top is a maximum of the energy along a path. The barrier to permeation is the highest top's energy minus the free gas's, and is negative where the whole path lies below that. The barrier to diffusion is that top's energy minus the cell's lowest site's, for a gas that has come to equilibrium among the sites. The gas has to stay whole, with no new covalent bond, though it may bind to a metal's ion, and H₂O, NH₃, HF and H₂ to any cation. Nothing here includes pinholes, cracks, grain boundaries, pores wider than a cell or transport after a reaction, any of which can carry far more in a real film. The potential searched the windows, dropping any hop in which the gas reacts, and it alone shows that a path joins up. DFT converged those of its tops that could be the highest, and their rivals, and then relaxed to both sides of the highest. A ring is a loop of the film's bonds at that top. The gas is followed in straight lines from the top to the minima on both sides, and may cross the smallest ring well before or after the top, which counts only if that ring is still whole. A larger ring is also named if one was found around the gas at the top. A top's lowest vibration is taken for the one along the path, and is left out. The gas's vibrations are harmonic, with the film held. One whose force constant is negative or under 0.05 eV/Å² is listed as soft, and is raised to that wherever it's used. The film's strain energy is that of its atoms as they stand, with the gas taken away, minus the relaxed film's. Two of the film's atoms count as bonded up to 0.33 Å beyond their covalent radii's sum, but not a metal to a metal, Si or Ge, nor two cations that only share an edge. A bond is listed as broken or made only if their distance also changes by more than 0.5 Å.", "cells_with_a_value": 5, "median_barrier_to_permeation_eV": {"r²SCAN+rVV10": 0.88, "rev-vdW-DF2": 0.89, "PBE0-D3(BJ)": 0.87, "r²SCAN": 1.22}, "methods_with_dispersion_agree_on_that": {"on_the_sign": true, "spread_eV": 0.02, "as_a_percent_of_r²SCAN+rVV10's": 2}, "median_barrier_to_diffusion_eV": {"r²SCAN+rVV10": 1.28, "rev-vdW-DF2": 1.3, "PBE0-D3(BJ)": 1.32, "r²SCAN": 1.33}, "r²SCAN+rVV10's_medians_with_the_gas's_zero-point_energy_eV": {"permeation": 0.89, "diffusion": 1.29}, "rough_permeability": {"about": "By transition-state theory at each cell's highest top alone: (kT/h) × (q_top/q_gas) × exp(−E/kT) × L²/(3V) ÷ RT. E is the barrier to permeation with no zero-point energy, L the path's repeat and V the cell's volume. q_top is the partition function of the gas's vibrations there, less the lowest, and q_gas the free ideal gas's in a unit volume, both from the bottoms of their wells. Every method takes r²SCAN+rVV10's vibrations. For a dilute gas, the flux through a film is this times the difference in pressure, divided by the thickness. It leaves out other paths and tops, tunnelling, the film's own motion and any change in the film on heating. It's therefore uncertain by a power of ten at best, and by many where the barrier is high, the film is cold or the cells differ.", "median_log10_of_mol_per_m_s_Pa": {"25 °C": {"r²SCAN+rVV10": -29.4, "rev-vdW-DF2": -29.6, "PBE0-D3(BJ)": -29.1, "r²SCAN": -35.1}, "200 °C": {"r²SCAN+rVV10": -23.8, "rev-vdW-DF2": -23.9, "PBE0-D3(BJ)": -23.6, "r²SCAN": -27.3}, "400 °C": {"r²SCAN+rVV10": -20.9, "rev-vdW-DF2": -21.1, "PBE0-D3(BJ)": -20.8, "r²SCAN": -23.4}}, "r²SCAN+rVV10's_in_each_cell": {"25 °C": [-27.8, -17.2, -31.6, -29.4, -31.6], "200 °C": [-22.8, -16.0, -25.2, -23.8, -25.2], "400 °C": [-20.3, -15.3, -21.9, -20.9, -22.0]}}, "by_cell": {"cell 1": {"search": "The potential tried 74 windows and relaxed 56 hops among 39 sites, in 26,774 force calls. The path repeats after 12.1 Å. DFT was run at 4 of its 7 tops, and at 7 of rival paths.", "highest_top": {"energy_above_the_free_gas_eV": {"r²SCAN+rVV10": 0.78, "rev-vdW-DF2": 0.88, "PBE0-D3(BJ)": 0.74, "r²SCAN": 1.12}, "r²SCAN+rVV10": {"it_is": "a converged saddle", "zero-point_energy_above_the_free_gas's_eV": 0.01, "gas's_wavenumbers_per_cm": [80, 110], "nearest_contacts_Å": "Xe···H 2.82, Xe···H 2.93, Xe···O 3.06, Xe···O 3.07, Xe···H 3.13, Xe···H 3.16", "gas's_Bader_charge": 0.05, "from_its_centre_to_the_untouched_film's_nearest_atom_Å": 2.05, "film's_largest_move_Å": "H 1.96", "film's_strain_energy_eV": 0.46, "film's_bonds_changed": "none", "film's_atoms_within_4_Å_of_that_centre": "H 2.75 -0.42 0.45; H 2.64 1.29 -0.01; O -1.84 0.80 -2.32; O -1.65 0.23 2.58; H 1.84 1.08 2.28; H 0.18 -3.10 0.60; O -0.56 -1.58 -2.69; H 0.52 2.25 2.20; Si -0.78 -0.06 -3.21; C 3.31 0.43 0.06; C 0.99 1.49 2.83; Si -0.20 0.17 3.35; O -2.47 -2.06 -1.05; O 0.65 0.68 -3.28; H 1.82 -2.69 1.09; O 0.46 -1.30 3.25; C 0.95 -3.31 1.34; O -3.35 -1.32 1.27; Si -1.59 -2.73 -2.21"}}, "barrier_to_diffusion_eV": {"r²SCAN+rVV10": 1.01, "rev-vdW-DF2": 1.07, "PBE0-D3(BJ)": 1.02, "r²SCAN": 1.08}, "the_step_across_that_top_in_r²SCAN+rVV10": {"gas's_move_Å": 4.8, "film's_largest_move_Å": 3.1, "smallest_ring_found_that_the_gas_passes_through": "Si₁₂O₁₂", "top_above_the_minima_on_its_two_sides,_at_the_relaxations'_settings_eV": [1.01, 0.18]}}, "cell 2": {"search": "The potential tried 71 windows and relaxed 24 hops among 36 sites, in 13,621 force calls. The path repeats after 12.1 Å. DFT was run at 3 of its 8 tops, and at 0 of rival paths.", "highest_top": {"energy_above_the_free_gas_eV": {"r²SCAN+rVV10": 0.18, "rev-vdW-DF2": 0.24, "PBE0-D3(BJ)": 0.16, "r²SCAN": 0.45}, "r²SCAN+rVV10": {"it_is": "the highest of a few structures that were relaxed across the path, as no saddle converged near the proposed one", "zero-point_energy_above_the_free_gas's_eV": 0.01, "gas's_wavenumbers_per_cm": [40, 80], "nearest_contacts_Å": "Xe···H 2.93, Xe···H 2.96, Xe···H 3.13, Xe···H 3.15, Xe···H 3.23, Xe···H 3.26", "gas's_Bader_charge": 0.03, "from_its_centre_to_the_untouched_film's_nearest_atom_Å": 1.43, "film's_largest_move_Å": "H 1.70", "film's_strain_energy_eV": 0.29, "film's_bonds_changed": "none", "film's_atoms_within_4_Å_of_that_centre": "H 1.91 1.43 -1.70; H -1.65 -1.94 1.50; H 0.45 2.41 -1.94; H 0.45 -1.33 -2.81; H -1.24 0.35 2.96; H -0.26 -1.93 2.61; H -1.31 3.04 -0.18; H -1.99 1.73 2.14; C -0.94 -2.57 2.03; C 1.35 2.02 -2.43; H 2.93 1.45 1.41; H 1.04 1.34 -3.23; O 1.56 -3.29 0.66; Si 0.00 -3.71 0.93; C -1.91 1.21 3.10; H -3.01 2.51 -0.09; O -0.72 -3.88 -0.52; C -2.32 3.19 -0.60"}}, "barrier_to_diffusion_eV": {"r²SCAN+rVV10": 0.45, "rev-vdW-DF2": 0.46, "PBE0-D3(BJ)": 0.45, "r²SCAN": 0.42}, "the_step_across_that_top_in_r²SCAN+rVV10": {"gas's_move_Å": 5.4, "film's_largest_move_Å": 0.5, "smallest_ring_found_that_the_gas_passes_through": "our search found none, but can miss a large one", "top_above_the_minima_on_its_two_sides,_at_the_relaxations'_settings_eV": [0.37, 0.47]}}, "cell 3": {"search": "The potential tried 72 windows and relaxed 30 hops among 34 sites, in 18,093 force calls. The path repeats after 11.7 Å. DFT was run at 3 of its 4 tops, and at 2 of rival paths.", "highest_top": {"energy_above_the_free_gas_eV": {"r²SCAN+rVV10": 1.01, "rev-vdW-DF2": 1.01, "PBE0-D3(BJ)": 0.98, "r²SCAN": 1.35}, "r²SCAN+rVV10": {"it_is": "a converged saddle", "zero-point_energy_above_the_free_gas's_eV": 0.01, "gas's_wavenumbers_per_cm": [70, 100], "nearest_contacts_Å": "Xe···H 2.86, Xe···H 2.91, Xe···H 3.02, Xe···H 3.02, Xe···O 3.07, Xe···H 3.15", "gas's_Bader_charge": 0.04, "from_its_centre_to_the_untouched_film's_nearest_atom_Å": 1.46, "film's_largest_move_Å": "H 2.02", "film's_strain_energy_eV": 0.88, "film's_bonds_changed": "none", "film's_atoms_within_4_Å_of_that_centre": "H 1.46 2.44 -0.32; H 0.42 2.66 1.11; H 2.89 0.80 -0.36; H 0.44 -0.08 -2.99; O -2.15 -1.50 1.59; H 2.36 0.49 -2.03; O -2.55 -1.65 -1.05; O 2.15 -2.37 -0.44; C 0.85 3.15 0.24; Si -3.16 -1.19 0.36; C 3.13 0.28 -1.29; O -3.44 0.39 0.26; H -0.07 -3.47 -1.10; O 0.54 -3.52 1.26; Si 3.42 -1.50 -0.97; H -0.07 -2.78 -2.72"}}, "barrier_to_diffusion_eV": {"r²SCAN+rVV10": 1.36, "rev-vdW-DF2": 1.35, "PBE0-D3(BJ)": 1.37, "r²SCAN": 1.42}, "the_step_across_that_top_in_r²SCAN+rVV10": {"gas's_move_Å": 4.8, "film's_largest_move_Å": 1.7, "smallest_ring_found_that_the_gas_passes_through": "Si₁₃O₁₃", "top_above_the_minima_on_its_two_sides,_at_the_relaxations'_settings_eV": [1.37, 0.1]}}, "cell 4": {"search": "The potential tried 73 windows and relaxed 22 hops among 33 sites, in 17,683 force calls. The path repeats after 11.9 Å. DFT was run at 1 of its 4 tops, and at 1 of rival paths.", "highest_top": {"energy_above_the_free_gas_eV": {"r²SCAN+rVV10": 0.88, "rev-vdW-DF2": 0.89, "PBE0-D3(BJ)": 0.87, "r²SCAN": 1.22}, "r²SCAN+rVV10": {"it_is": "a converged saddle", "zero-point_energy_above_the_free_gas's_eV": 0.01, "gas's_wavenumbers_per_cm": [60, 90], "nearest_contacts_Å": "Xe···H 2.77, Xe···H 2.91, Xe···H 2.93, Xe···O 3.16, Xe···H 3.16, Xe···H 3.28", "gas's_Bader_charge": 0.04, "from_its_centre_to_the_untouched_film's_nearest_atom_Å": 0.87, "film's_largest_move_Å": "H 2.24", "film's_strain_energy_eV": 0.84, "film's_bonds_changed": "none", "film's_atoms_within_4_Å_of_that_centre": "H 1.79 -0.25 2.10; H -1.49 0.13 -2.50; H 2.37 0.53 -1.63; O -3.09 -0.47 0.46; H 0.79 0.98 2.90; H -1.63 -1.64 -2.32; C 1.81 0.67 2.68; C -2.19 -0.71 -2.42; H 2.05 -0.98 -2.49; O 2.03 2.77 0.65; C 2.84 -0.35 -2.08; H 0.57 -2.63 2.39; H -0.78 3.05 1.86; Si -3.48 -0.42 -1.13; H 3.35 -0.89 -1.27; Si 2.79 1.99 1.85"}}, "barrier_to_diffusion_eV": {"r²SCAN+rVV10": 1.28, "rev-vdW-DF2": 1.3, "PBE0-D3(BJ)": 1.32, "r²SCAN": 1.33}, "the_step_across_that_top_in_r²SCAN+rVV10": {"gas's_move_Å": 6.3, "film's_largest_move_Å": 2.0, "smallest_ring_found_that_the_gas_passes_through": "our search found none, but can miss a large one", "top_above_the_minima_on_its_two_sides,_at_the_relaxations'_settings_eV": [0.57, 1.1]}}, "cell 5": {"search": "The potential tried 73 windows and relaxed 25 hops among 45 sites, in 20,840 force calls. The path repeats after 11.9 Å. DFT was run at 3 of its 6 tops, and at 4 of rival paths.", "highest_top": {"energy_above_the_free_gas_eV": {"r²SCAN+rVV10": 1.01, "rev-vdW-DF2": 1.13, "PBE0-D3(BJ)": 1.06, "r²SCAN": 1.38}, "r²SCAN+rVV10": {"it_is": "a converged saddle", "zero-point_energy_above_the_free_gas's_eV": 0.01, "gas's_wavenumbers_per_cm": [80, 100], "nearest_contacts_Å": "Xe···H 2.81, Xe···H 2.95, Xe···H 3.00, Xe···O 3.20, Xe···O 3.22, Xe···C 3.29", "gas's_Bader_charge": 0.05, "from_its_centre_to_the_untouched_film's_nearest_atom_Å": 1.5, "film's_largest_move_Å": "H 2.55", "film's_strain_energy_eV": 0.93, "film's_bonds_changed": "none", "film's_atoms_within_4_Å_of_that_centre": "H -2.05 -1.76 0.79; H 1.08 1.73 -2.13; H 2.44 1.39 -1.05; O -0.54 -2.24 -2.22; O 1.39 0.49 2.86; C 1.90 2.18 -1.57; O 0.24 3.22 0.67; O -0.95 -0.83 3.17; O -0.74 1.86 2.81; C -2.33 -2.58 0.13; O 1.92 -1.27 -2.61; Si -2.08 -2.28 -1.67; Si -0.10 0.53 3.48; O -2.79 -0.90 -2.11; H 0.56 -3.64 -0.26; Si 0.50 -1.64 -3.29; Si 1.34 3.59 -0.51; H -3.35 1.39 1.55; H -1.80 -3.48 0.47; Si -0.12 3.26 2.24"}}, "barrier_to_diffusion_eV": {"r²SCAN+rVV10": 1.29, "rev-vdW-DF2": 1.37, "PBE0-D3(BJ)": 1.36, "r²SCAN": 1.35}, "the_step_across_that_top_in_r²SCAN+rVV10": {"gas's_move_Å": 8.6, "film's_largest_move_Å": 2.1, "smallest_ring_found_that_the_gas_passes_through": "Si₁₃O₁₃", "top_above_the_minima_on_its_two_sides,_at_the_relaxations'_settings_eV": [0.35, 1.3]}}}, "run_times": ["r²SCAN+rVV10 relaxation and vibrations of the free gas, in VASP (1 atoms): 48 s on 16 vCPUs (AMD EPYC).", "single points in r²SCAN+rVV10, then rev-vdW-DF2, then r²SCAN, then PBE0-D3(BJ), in VASP, 16 runs (1 to 126 atoms): 169 to 1,964 s each on 16 vCPUs (AMD EPYC, Intel Xeon).", "r²SCAN+rVV10 relaxation of the film alone, in VASP, 10 runs (125 atoms): 247 to 5,140 s each on 16 vCPUs (AMD EPYC, Intel Xeon).", "the search for sites and paths with the learned potential PET-MAD-S 1.6, 5 runs (126 atoms): 1,466 to 5,071 s each on 16 vCPUs (AMD EPYC, Intel Xeon).", "r²SCAN+rVV10 relaxation of the gas at a site, in VASP, 17 runs (126 atoms): 159 to 669 s each on 16 vCPUs (AMD EPYC, Intel Xeon).", "r²SCAN+rVV10 search for the saddle at a top, in VASP, 28 runs (126 atoms): 314 to 1,896 s each on 16 vCPUs (AMD EPYC, Intel Xeon).", "r²SCAN+rVV10 relaxations from both sides of the highest top, in VASP, 5 runs (126 atoms): 1,235 to 2,008 s each on 16 vCPUs (AMD EPYC).", "single points in r²SCAN+rVV10, in VASP, 10 runs (125 atoms): 245 to 381 s each on 16 vCPUs (AMD EPYC, Intel Xeon).", "r²SCAN+rVV10 vibrations of the gas in the held film, in VASP, 10 runs (126 atoms): 363 to 1,181 s each on 16 vCPUs (AMD EPYC, Intel Xeon)."]}